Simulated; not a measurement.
{"formula": "MnTe", "space_group": "Fm-3m", "property": "magnetic ordering temperature, exchange couplings and magnons", "method": {"name": "r²SCAN linear response, with a classical Monte Carlo", "program": "The DFT code and UppASD 6.0.2"}, "notes": ["The spins are turned slightly, with all the electrons free to relax, and the energy is mapped on E = −Σ J e·e over pairs of unit vectors, so a positive J favours parallel spins.", "The Curie–Weiss temperature is much rougher than an ordering temperature, and can have the wrong sign where couplings compete.", "A coupling's neighbours are the number of such pairs that an atom of its first site has, on average.", "With the same couplings, quantum spins S would have mean-field and Curie–Weiss temperatures (S + 1)/S times as large as these classical ones.", "The values leave out spin–orbit coupling.", "The remaining notes are on the crystal's structure and ground state.", "A real form can lie above another if it is made at high pressure or temperature. DFT can also misrank two forms, as r²SCAN puts rutile above anatase, and hcp Co above bcc.", "Without a U, the gap in r²SCAN+rVV10 of a compound with moments on an open d shell can be several times too narrow.", "With spin–orbit coupling a gap in r²SCAN+rVV10 is usually too narrow, so it needn't be nearer the real one than the gap without.", "r²SCAN+rVV10 can choose the wrong magnetic order, or give one to a crystal that really has none."], "caution": "Some of these results are doubtful; see the notes after them.", "values": {"neel_temperature_K": 77, "mean_field_temperature_K": 127, "curie_weiss_temperature_K": -284, "model_keeps_the_order": true, "magnon_bandwidth_meV": 15, "fastest_magnon_speed_km_per_s": 9.2, "mean_spins_with_what_they_induce_μB": {"Mn": 4.75}, "chief_couplings": [{"pair": "Mn–Mn", "distance_Å": 4.1, "neighbours": 6, "spins": "opposed", "J_meV": 0.77}, {"pair": "Mn–Mn", "distance_Å": 4.1, "neighbours": 6, "spins": "parallel", "J_meV": 0.04}, {"pair": "Mn–Mn", "distance_Å": 5.79, "neighbours": 6, "spins": "opposed", "J_meV": -7.05}, {"pair": "Mn–Mn", "distance_Å": 7.1, "neighbours": 24, "spins": "half opposed", "J_meV": {"from": -0.87, "to": -0.62}}, {"pair": "Mn–Mn", "distance_Å": 8.19, "neighbours": 12, "spins": "parallel", "J_meV": -0.89}, {"pair": "Mn–Mn", "distance_Å": 9.16, "neighbours": 24, "spins": "half opposed", "J_meV": -0.41}]}, "measured": ["Measured on MnTe (hexagonal, P63/mmc): Curie-Weiss temperature -692 K (magnetic susceptibility).", "Measured on MnTe (phase not stated): Curie-Weiss temperature -690 K (hexagonal layered magnetic-ion lattice).", "Measured on MnTe (hexagonal, P63/mmc): Curie-Weiss temperature -690 K (polycrystal, magnetic susceptibility).", "Measured on MnTe (P63/mmc): Néel temperature 310 K (susceptibility maximum).", "Measured on MnTe (phase not stated): Néel temperature 307 K (hexagonal layered magnetic-ion lattice).", "Measured on MnTe (NiAs (B8_1) type, P63/mmc): Néel temperature 310 K (abrupt slope change; susceptibility maximum near 325 K, magnetic susceptibility)."], "structure": {"cell": {"a": 5.793}, "sites": [["Mn", "4a", 0, 0, 0], ["Te", "4b", 0.5, 0.5, 0.5]], "relaxed_in": "r²SCAN+rVV10", "starting_structure": "a calculated one from the Materials Project"}, "ground_state": {"method": "r²SCAN+rVV10", "program": "dft", "energy_above_hull_meV_per_atom": 57, "magnetic_order": "antiferromagnetic"}, "notes_on_the_results": {"notes": ["In this calculation it is an insulator.", "All of one atom's couplings add up to: Mn +31.0 meV. In such a sum each counts as positive where it favours this order. The model fades them out between 7 and 14 Å, and each sum is of the faded ones, though the chief couplings are given whole. Pairs that the crystal's symmetry relates have different couplings in this order, which no Heisenberg model on a rigid lattice would give. The couplings are therefore averaged, and then add up to: Mn +32.8 meV. In the model, parallel spins lie 53 meV per spin above this order, with the structure held.", "In the model this order is stable against every small turn, so no spiral, canting or other order lies lower. That is for the averaged couplings. With those that were calculated, a small turn lowers this order's energy. But the DFT code, with all the couplings that its k-mesh gives and none faded out, warned that the order is unstable. So it is doubtful that the order holds, though the model keeps it.", "In one direction its order has next to no stiffness, since its layers or chains are hardly coupled or since couplings cancel, and a lone layer or chain of such spins never quite orders. So the Monte Carlo's figure is only an estimate: the temperature at which the order spreads across the finite sample that was simulated, or across one of its layers. Whether and where the real crystal orders would depend on its anisotropy and on quantum fluctuations, which are left out. Couplings that oppose this order cancel 44% of those that favour it. The Monte Carlo's figure is sensitive to errors in that share.", "The magnons are from linear spin-wave theory without anisotropy. The long waves' speed in the slowest direction couldn't be settled.", "The response is on a k-mesh of 256 points, with a smearing of 0.05 eV.", "For Cr, Mn, Fe and Ni, r²SCAN's couplings are usually too strong (judging by Alaei et al., arXiv:2504.15764). Classical spins order too low, which partly hides that in the temperature.", "The remaining notes are on the crystal's structure and ground state.", "The crystal lies 57 meV per atom above another structure of this formula, one from our own calculations in space group P4/nmm."]}, "run_times": {"this_property": ["r²SCAN single point (4 atoms, 196 k-points, spin-polarised, light settings): 4 s on 4 vCPUs (AMD EPYC).", "r²SCAN single point with exchange couplings (4 atoms, 256 k-points, spin-polarised): 4.6 min on 4 vCPUs (Intel Xeon).", "UppASD, classical Heisenberg Monte Carlo temperature scan with the model's ground state and spin waves (2 spins and 224 couplings per cell, supercells of some thousands of spins): 5.2 min on 2 vCPUs (AMD EPYC).", "Together these used 29 vCPU-minutes."]}}